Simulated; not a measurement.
{"formula": "Zr3Ru5Si2", "space_group": "P4/mbm", "property": "optical response and colour of a metal", "method": {"name": "r²SCAN", "program": "dft", "known_error": "In our tests on 21 metals, its reflectance near 633 nm missed the measured one by 4 percentage points in the median, but by 19 to 28 in copper, TiN and AuAl₂, and in an earlier test by 38 in VN."}, "notes": ["The spectrum is that of independent particles, without local fields or spin–orbit coupling. The free electrons' damping isn't calculated, but taken as 0.1 eV. The transitions between bands are smeared by 0.1 eV, and their lifetimes, which would smooth peaks and dips, are left out.", "A reflectance is a flat surface's at normal incidence, and the colour is that of its mirror reflection in daylight. They and ε are means over polarisations. The film is free-standing and has that mean ε, and the sunlight is AM1.5G. The sphere is far smaller than the wavelength, and a value for a range is a mean over photon energy.", "The lowest plasmon is taken as the first energy at which ε₁ rises through zero with an ε₂ under 2, or under 5 if that zero is sharp. The strongest peak of energy loss can lie far higher. Over 8 eV ε₁ often grazes zero, so the plasmon can be many eV wide, and another zero could have counted. Its energy hasn't been tested against measurement."], "values": {"unscreened_plasma_energy_of_free_electrons_eV": 1.71, "least_unscreened_plasma_energy_over_polarisations_eV": 1.39, "polarisation_of_plasmon_and_onset": "along c", "lowest_plasmon_eV": 20.61, "interband_onset_eV": null, "reflectance_percent": {"450 nm": 53, "550 nm": 53, "633 nm": 54, "650 nm": 54}, "permittivity_at_633_nm": {"ε1": 16, "ε2": 26}, "interband_ε2": {"0.5 eV": 19, "0.75 eV": 18, "1 eV": 21, "1.25 eV": 22, "1.5 eV": 21, "2 eV": 26, "3 eV": 22, "5 eV": 15}, "colour_CIELAB": {"L*": 78, "a*": 1, "b*": 0, "C*": 1}, "sunlight_absorbed_by_an_opaque_piece_percent": 47, "daylight_through_a_10_nm_film_percent": 17, "width_of_hyperbolic_range_eV": 0.0, "absorption_of_a_small_sphere_in_water_um2_per_um3": {"400 to 700 nm": 8.4, "700 to 1350 nm": 2.4}, "mean_interband_ε2_from_800_to_2500_nm": 20}, "structure": {"cell": {"a": 9.818, "c": 3.276}, "sites": [["Zr", "2a", 0, 0, 0], ["Zr", "4g", 0.1733, 0.6733, 0], ["Ru", "2c", 0, 0.5, 0.5], ["Ru", "8j", 0.07, 0.2131, 0.5], ["Si", "4g", 0.3748, 0.8748, 0]], "relaxed_in": "r²SCAN", "starting_structure": "a calculated one from the Alexandria database"}, "ground_state": {"method": "r²SCAN", "program": "dft", "energy_above_hull_meV_per_atom": 0, "magnetic_order": "none"}, "notes_on_the_results": {"notes": ["The free electrons' plasma energy is 1.71 eV (1.4 across c and 2.2 along c). The plasmon is given for light polarised along c, where the crystal conducts best. That polarisation's ε₁ first rises through zero at 0.28 eV, but with an ε₂ of 31 that is too damped to count as a plasmon. The lowest zero that is sharp, or has little loss, is the plasmon at 20.61 eV.", "Up to 8 eV, the mean ε₂ of the transitions between bands has a local peak of 27 at 1.9 eV. For light polarised along c, the ε₂ of the transitions between bands is already over 1 at 0.3 eV, the lowest energy that is looked at, so no onset is given. A clear window, in which it stays under 1 just above the plasmon, is looked for only where the plasmon lies under 5 eV.", "At 633 nm, depending on the polarisation, it reflects 52% across c and 59% along c, a contrast of 7 points.", "The absorption of a small sphere of it in water has no strong, clear peak between 0.5 and 5 eV, but rises to 35 μm² per μm³ by 5 eV. The sphere's plasmon needs ε₁ near −3.5 and a small ε₂.", "From 3.78 eV to 4.51 eV, ε₁ is negative for one polarisation and positive for another, and that is the widest of several such stretches. But to count as hyperbolic it has to be larger in size than ε₂ in both, and no such range is 0.05 eV wide. Within that stretch it comes nearest at 4.20 eV, where ε is −0.84 + 15i across c and 5.2 + 19i along c."]}, "run_times": {"this_property": ["r²SCAN single point with independent-particle optics (20 atoms, 224 k-points, 112-point k-mesh for the optics, 300 bands, k·p interpolation between the k-points): 5.7 min on 4 vCPUs (AMD EPYC)."]}}